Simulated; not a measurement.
{"formula": "ScNbO4", "space_group": "Pnc2", "property": "point defect", "of": {"defect": "interstitial H"}, "method": {"name": "r²SCAN supercell at one k-point, searched from several starting structures in PBEsol, corrected for its size, and set against HSE06's band edges", "program": "VASP 6.6.1, with our DFT code for the band edges and the permittivity, and pydefect 0.10.1 for the correction"}, "notes": ["Charges from +1 to −3 were calculated, in a supercell of 96 atoms whose images lie 11.2 Å apart. There, at one mean-value k-point, away from Γ, VASP relaxed 18 defect structures with PBEsol, and then, with r²SCAN, the best at each charge that the defect held. A relaxation stops, often at its first step in the second functional, once it is predicted to gain under 4 meV more in the first or 8 meV in the second, and that gain is counted. One that runs out of steps may have up to 50 meV left. The size correction (after Kumagai and Oba) uses a static permittivity of 18 to 29 by axis.", "The remaining notes are on the crystal's structure and ground state.", "In a wide-gap oxide of Ti, V, Nb, Ta, Mo or W, the gap in r²SCAN is typically 0 to 15% below the measured edge of absorption, by our tests."], "caution": "Some of these results are doubtful; see the notes after them.", "structure": {"cell": {"a": 5.104, "b": 4.813, "c": 5.705}, "sites": [["Sc", "2a", 0, 0, 0], ["Nb", "2b", 0.5, 0, 0.3667], ["O", "4c", 0.189, 0.2115, 0.2853], ["O", "4c", 0.337, 0.7397, 0.5658]], "relaxed_in": "r²SCAN", "starting_structure": "a calculated one from the Alexandria database"}, "values": {"host_band_gap_eV": 4.92, "stable_charges": null, "transition_levels": [{"charges": "+1/0", "above_valence_band_eV": null, "below_conduction_band_eV": null}, {"charges": "0/-1", "above_valence_band_eV": null, "below_conduction_band_eV": null}], "formation_energy_with_fermi_level_at_valence_band_top_eV": {"+1": -2.37, "0": null, "-1": null}, "formation_energy_with_fermi_level_in_mid_gap_eV": 0.09, "growth_for_these_energies": {"favours_the_defect": "most", "chemical_potentials_from_elements_at_0_K_eV": {"H": -0.71}, "in_equilibrium_with": ["H₂ gas at 1000 K and 1 bar"]}, "unpaired_electrons": {"+1": 0, "0": 1, "-1": 0}}, "ground_state": {"method": "r²SCAN", "program": "our DFT code", "energy_above_hull_meV_per_atom": 14, "magnetic_order": "none"}, "notes_on_the_results": {"notes": ["Aligned by the mean electrostatic potential, HSE06's valence-band top lies 0.71 eV below r²SCAN's, and its conduction-band bottom 0.43 eV above r²SCAN's, whose gap is 3.78 eV with the supercell's settings. Unless it is said below, a deep level stays put while those edges move, so its depth changes by that edge's shift.", "At a charge of +1, it has 1 O at 1.00 Å. At a charge of 0, with one unpaired electron and 52% of the atoms' spin on one Nb, it has 1 O at 1.00 Å. At a charge of −2, with one unpaired electron and 69% of the atoms' spin on two Nb, it has 2 Nb at 1.88 to 2.04 Å and 3 O at 2.02 to 2.28 Å, and one O atom has moved 0.8 Å away from it. At a charge of −3, it has 1 Nb at 1.81 Å and 1 O at 2.03 Å, and one O atom has moved 0.9 Å away from it.", "At a charge of 0 the defect can capture a hole from the valence-band top, which frees 4.10 eV. Its luminescence isn't settled, since its level (+1/0) turns on whether one of its orbitals moves with a band edge, which is in doubt, so these numbers are only for information. The atoms then move, by 1.4 amu^½ Å in mass-weighted distance, and give 0.60 eV to phonons, so the emission peaks at 3.50 eV. Of that relaxation, 0.25 eV is the correction for the cell's size, mostly for the ions' polarisation beyond it. The motion and its forces are only those within the cell. By the forces that set off that motion, the phonons' mean energy is 83 meV, and so the Huang–Rhys factor is 7.3. That makes the band 0.52 eV wide at half its height in the cold, and 0.55 eV at 300 K. The two states' parabolas cross 5.1 eV up, which is the classical barrier to capture without light. Any error in HSE06's gap passes into these energies.", "The closed shell at a charge of −1 came out unstable beside a stable open one, from whose structure it wasn't started. So a lower form or spin of it may have been missed, and its energy and levels aren't settled. A charge more negative than −1 would be unusual for this defect, and isn't counted. Its last electrons may be trapped on the host's atoms beside it. Whether a charge more negative than −1 is stable isn't known, since that turns on an energy that this method can't give.", "These numbers aren't settled, and are only for information. The charges that came out stable are +1, 0, −2 and −3. With the Fermi level at the valence-band top, the formation energy came out at 1.74 eV at a charge of 0, 6.50 eV at −1, 10.71 eV at −2 and 15.35 eV at −3. Counted from the valence-band top, the runs put the level (+1/0) at 4.10 eV, the level (0/−2) at 4.49 eV and the level (−2/−3) at 4.64 eV.", "H₂ is taken as no richer than at 1000 K and 1 bar, and all else is at 0 K. Steam and hydrogen's other gaseous compounds are counted only as solids at 0 K, so in a crystal that hydrogen reduces easily the true formation energy is higher. With the Fermi level less than 2.37 eV above the valence-band top its energy is below zero, so it would form until it had pushed the Fermi level back.", "The energy at a charge of 0 and the levels beside it aren't settled, since they turn on whether one of its orbitals shifts with a band edge from r²SCAN to HSE06. Its structure at a charge of −1 isn't described here, and may differ by bonds that are broken or made. Only its likeliest places were calculated, so a lower one may have been missed. Only the nearest neighbours are listed, so longer bonds may be left out. In such a compound of Nb, HSE06's gap may be too wide as well as too narrow, and the levels' depths err with it. The edges' error also passes into the formation energies of charged states, and of those with a shallow or localised carrier.", "The remaining notes are on the crystal's structure and ground state.", "The crystal lies 14 meV per atom above another structure of this formula, one from the Materials Project in space group P2/c."], "on_the_method": {"known_error": "This sort of defect wasn't checked systematically, but donors' levels deeper than 0.1 eV were 0.4 eV from measured ones on average, and anion vacancies' 0.6 eV; formation energies were 0.5 eV off for Schottky and Frenkel pairs, nearly all in halides, and a like calculation of neutral oxygen vacancies was 0.8 eV off."}}, "run_times": {"this_property": ["Our DFT code, r²SCAN single point (12 atoms, 72 k-points): 8 s on 4 vCPUs (AMD EPYC).", "Our DFT code, HSE06 single point with band energies (12 atoms, 36 k-points, bands at 2 k-points): 35 s on 16 vCPUs (AMD EPYC).", "Our DFT code, r²SCAN single point with band energies (12 atoms, 128 k-points, bands at 4 k-points): 10 s on 4 vCPUs (AMD EPYC).", "Our DFT code, r²SCAN DFPT Γ-point phonons, permittivity and Born charges with their ground state (12 atoms, 72 k-points, further k-points of its own for the field's response): 21 s on 16 vCPUs (AMD EPYC).", "pydefect, finite-size charge corrections, 22 runs: 2 to 4 s each on 4 vCPUs, summing to 51 s.", "Its runs, timed or not, include those on the perfect crystal, and any on an element, but not those behind its hull of competing phases."]}}